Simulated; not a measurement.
{"formula": "Na3WO4Cl", "space_group": "P4/nmm", "property": "the band gap in the modified Becke–Johnson potential, a semilocal stand-in for a hybrid", "method": {"name": "the mBJ potential, starting from the crystal as relaxed in r²SCAN", "program": "VASP 6.6.1", "run_in": "mBJ", "in_general": "Tran and Blaha's potential (2009) is made for gaps. It is self-consistent on the ground state's structure and magnetic order, without spin–orbit coupling. In our tests against measured gaps, it erred by 0.2 eV without bias for 29 common s–p semiconductors, where r²SCAN was 0.55 too low. mBJ averaged 0.7 too low for wide-gap insulators, 0.4 for empty d shells and 1.3 for copper(I). Open d shells can be far off. VASP gives the potential and its levels, and our own scripts find the band edges.", "caveats": ["The authors of mBJ fitted its two parameters to the measured band gaps of 23 solids, and this crystal may have been among them."]}, "structure": {"origin_choice": 2, "cell": {"a": 7.466, "c": 5.31}, "sites": [["Na", "2c", 0.25, 0.25, 0.3536], ["Na", "4d", 0, 0, 0], ["W", "2b", 0.75, 0.25, 0.5], ["O", "8i", 0.25, 0.5593, 0.298], ["Cl", "2c", 0.25, 0.25, 0.8386]], "relaxed_in": "r²SCAN", "starting_structure": "a measured one from the Crystallography Open Database"}, "values": {"band_gap_in_mBJ_in_eV": 6.24, "excess_of_the_least_direct_gap_over_the_band_gap_in_mBJ_in_eV": 0.03}, "notes_on_the_results": {"notes": ["Band gap in mBJ, by VASP, on the structure that r²SCAN gave: 6.24 eV, indirect, from Z to Γ. The least direct gap is 6.28 eV, at Γ.", "The potential's strength c, which follows from the cell's mean of |∇ρ|/ρ, is 1.47. Becke and Johnson's own potential has c = 1.", "Band gap in r²SCAN itself, by our DFT code in the ground state: 5.29 eV, indirect, from Z to Γ."]}, "run_times": {"this_calculation": ["VASP, mBJ ground state and band-edge search, with its SCF unconverged (18 atoms, 45 k-points): 5.3 min on 16 vCPUs (AMD EPYC).", "VASP, mBJ ground state and band-edge search (18 atoms, 45 k-points): 2.9 min on 16 vCPUs (Intel Xeon).", "Together these used 2.2 vCPU-hours."]}}